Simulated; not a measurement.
{"formula": "Al2SnO5", "space_group": "Cmcm", "property": "effective masses", "method": {"name": "r²SCAN without spin–orbit coupling or phonons, as the bare bands' conductivity masses, averaged over each edge's carriers at 300 K", "program": "The DFT code and BoltzTraP2 26.3.1", "known_error": "In our tests against HSE06 with spin–orbit coupling, r²SCAN's mean masses were 8% off for the electrons of 12 semiconductors and 13% off for the holes of nine, which were mostly too light."}, "notes": ["A carrier's mass is the harmonic mean over directions.", "The distance to the next band is the least at one k-point, among the states within 0.1 eV of the edge.", "Coordinates of k are in the reciprocal axes of the conventional cell.", "The remaining notes are on the crystal's structure and ground state.", "The gap in r²SCAN is typically 20 to 30% too narrow, by our tests."], "caution": "Some of these results are doubtful; see the notes after them.", "values": {"electron_mass_mₑ": 0.42, "electron_masses_by_direction_mₑ": {"along c": 0.36, "along a": 0.42, "along b": 0.49}, "electron_density_of_states_mass_mₑ": 0.41, "effective_density_of_conduction_states_at_300_K_per_cm3": 6.6e+18, "conduction_bottom_at": "Γ", "distance_to_the_next_conduction_band_eV": 1.37, "hole_mass_mₑ": 2.7, "hole_masses_by_direction_mₑ": {"along c": 1.6, "along a": 3.8, "along b": 4.8}, "hole_density_of_states_mass_mₑ": 9.8, "effective_density_of_valence_states_at_300_K_per_cm3": 7.7e+20, "valence_top_at": "near k = (0.34, 0.71, 0)", "distance_to_the_next_valence_band_eV": 0.0}, "structure": {"cell": {"a": 3.637, "b": 9.571, "c": 10.057}, "sites": [["Al", "8f", 0, 0.1361, 0.0528], ["Sn", "4c", 0, 0.8133, 0.25], ["O", "4c", 0, 0.2226, 0.25], ["O", "8f", 0, 0.0435, 0.6097], ["O", "8f", 0, 0.3102, 0.5659]], "relaxed_in": "r²SCAN", "starting_structure": "a calculated one from the Alexandria database"}, "ground_state": {"method": "r²SCAN", "program": "dft", "energy_above_hull_meV_per_atom": 98, "magnetic_order": "none"}, "notes_on_the_results": {"notes": ["HSE06 puts the valence top near k = (0.2, 1, 0), so the holes' masses may differ from these."]}, "run_times": {"this_property": ["r²SCAN single point with band energies, 5 runs (16 atoms, 80 k-points): from 6 s (bands at 68 k-points) to 14 s (bands at 291 k-points) on 16 vCPUs (AMD EPYC), summing to 52 s.", "r²SCAN single point with band energies, 2 runs (16 atoms, 80 k-points): 8 s (bands at 1 k-point) and 11 s (bands at 56 k-points) on 4 vCPUs (AMD EPYC).", "BoltzTraP2, band interpolation and Boltzmann transport (16 atoms, 7 bands, 626 irreducible k-points): 32 s on 4 vCPUs (AMD EPYC).", "Together these used 17 vCPU-minutes."]}}